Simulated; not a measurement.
{"formula": "CoPt7", "space_group": "Fm-3m", "property": "plasma frequency and Fermi velocity", "method": {"name": "r²SCAN", "program": "The DFT code and BoltzTraP2 26.3.1", "known_error": "In our tests on 28 metals, its plasma frequencies missed the measured ones by 13% in the median and were mostly too high, most of all in the magnets Fe and FeSn, at 1.7 and 2.6 times the measured."}, "notes": ["BoltzTraP2 interpolated the bands from 969 irreducible k-points. The sums over the Fermi surface are at 300 K, without spin–orbit coupling. The plasma frequency is Drude's, unscreened. All electrons are taken to have one mean free path λ, which isn't calculated. Correlations that make electrons heavier are left out.", "These are the figures of the magnetic order that is given, and can change much with that order.", "The remaining notes are on the crystal's structure and ground state.", "r²SCAN puts the magnetic metals Cr, Fe and Co too low in energy beside many of their compounds, so one that has been made can seem unstable, most of all where that element is among its competing phases.", "r²SCAN can give a metal moments that are too large, or that the real one lacks, and can choose the wrong order."], "values": {"plasma_frequency_eV": 6.81, "rms_fermi_velocity_1e5_m_per_s": 5.35, "resistivity_times_mean_free_path_1e-16_ohm_m2": 6.54, "spin_polarisation_of_current_percent": 0}, "structure": {"cell": {"a": 7.821}, "sites": [["Co", "4a", 0, 0, 0], ["Pt", "4b", 0.5, 0.5, 0.5], ["Pt", "24d", 0, 0.25, 0.25]], "relaxed_in": "r²SCAN", "starting_structure": "a calculated one from the Alexandria database"}, "ground_state": {"method": "r²SCAN", "program": "dft", "energy_above_hull_meV_per_atom": 3, "magnetic_order": "ferromagnetic"}, "notes_on_the_results": {"notes": ["The mean plasma frequency is 4.81 eV for the majority spin and 4.82 eV for the minority spin, which add in squares. In these sums the two spins have 0.40 and 0.53 states per eV and atom, with root-mean-square velocities of 5.78 and 5.00 × 10⁵ m/s. With one relaxation time, the current's spin polarisation is 0%."]}, "run_times": {"this_property": ["r²SCAN single point with band energies, 2 runs (8 atoms, 9×9×9 k-mesh, spin-polarised): 20 s (bands at 35 k-points) and 21 s (bands at 72 k-points) on 4 vCPUs (AMD EPYC).", "r²SCAN single point with band energies, 9 runs (8 atoms, 9×9×9 k-mesh, spin-polarised): from 10 s (bands at 165 k-points) to 20 s (bands at 320 k-points) on 16 vCPUs (AMD EPYC), summing to 2.4 min.", "BoltzTraP2, band interpolation and Boltzmann transport, 5 runs (8 atoms): from 32 s (33 bands, 35 irreducible k-points) to 72 s (34 bands, 969 irreducible k-points) on 4 vCPUs (AMD EPYC), summing to 4.1 min.", "Together these used 57 vCPU-minutes."]}}